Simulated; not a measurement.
{"formula": "MgSiAsP", "space_group": "Cc", "property": "spontaneous polarisation and its reversal", "method": {"name": "r²SCAN, with a search for a non-polar structure from which the Berry phase could be followed, at 0 K", "program": "The DFT code, with our own scripts for that search", "known_error": "The error of these figures isn't known, since our tests against measurement counted no such run."}, "notes": ["Of six far references that were found, DFT was given only the one that a learned potential, PET-OMat, chose after relaxing each itself. No value here is the potential's.", "The search can miss a real ferroelectric, as in our tests it did NaNO₂, which reverses by turning its groups.", "The remaining notes are on the crystal's structure and ground state.", "The gap in r²SCAN is typically 20 to 30% too narrow, by our tests."], "caution": "Some of these results are doubtful; see the notes after them.", "structure": {"cell": {"a": 8.232, "b": 8.232, "c": 6.594, "beta": 127.78}, "sites": [["Mg", "4a", 0, 0.1317, 0], ["Si", "4a", 0.0118, 0.3802, 0.4996], ["As", "4a", 0.1519, 0.1429, 0.7494], ["P", "4a", 0.1127, 0.3969, 0.2502]], "relaxed_in": "r²SCAN", "starting_structure": "a calculated one from the Open Quantum Materials Database"}, "values": {"spontaneous_polarisation_μC_per_cm2": null, "switching_barrier_upper_bound_meV_per_atom": null, "polar_well_depth_upper_bound_meV_per_atom": null, "ideal_switching_field_upper_bound_MV_per_cm": null}, "ground_state": {"method": "r²SCAN", "program": "dft", "energy_above_hull_meV_per_atom": 2, "magnetic_order": "none"}, "notes_on_the_results": {"notes": ["This run failed a check, so its figures are only in these notes, as calculated, and aren't given as values. The non-polar structure that was found is so distant that, without a firm path to it, it says little of the polar well.", "No polarisation or barrier is given. The reference is a non-polar structure halfway to the reversed crystal, but it has no gap, or one under 0.15 eV, in r²SCAN (whose gaps are usually too narrow). Each atom is taken straight to a nearby place of its kind in the reversed copy, so routes on which a group turns far, and most on which layers slide, aren't tried.", "Relaxed with its symmetry held, the reference has space group P-1, and came out 599 meV per atom above the crystal.", "With its own axes and origin, it has a = 5.109 Å, b = 6.003 Å, c = 6.529 Å, alpha = 111.72°, beta = 112.36° and gamma = 92.07°, with Mg at 1a (0, 0, 0), Mg at 1h (0.5, 0.5, 0.5), Si at 1b (0, 0, 0.5), Si at 1d (0.5, 0, 0), As at 2i (0.3899, 0.8247, 0.3053) and P at 2i (0.0678, 0.6918, 0.6431).", "The reference lies so high that it says little of how firmly the crystal is polar, and no depth is given for the polar well.", "The search found only far references, which take a large shear, or a shift of over 1.2 Å for some atom or 0.56 Å as a root mean square. A real crystal may well not switch by so long a route."]}, "run_times": {"this_property": ["The learned potential PET-OMat, screening of polarisation-switching paths (8 atoms, 6 paths): 23 s on 4 vCPUs (AMD EPYC).", "r²SCAN relaxation, 3 runs (8 atoms): from 18 s (4×4×4 k-mesh, 21 steps) to 34 s (560 k-points, 6 steps) on 16 vCPUs (AMD EPYC), summing to 73 s.", "r²SCAN single point (8 atoms, 560 k-points): 12 s on 16 vCPUs (AMD EPYC).", "Together these used 24 vCPU-minutes."]}}